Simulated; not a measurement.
{"formula": "BaVF5", "space_group": "P2_12_12_1", "property": "dielectric response", "method": {"name": "r²SCAN+U (U = 1 eV on V) finite displacements for the vibrations and the Born charges, by forces and Berry phases, and HSE06 perturbation theory for the electronic permittivity, at 0 K, in its magnetic order", "program": "dft", "known_error": "In our tests of this method on magnetic insulators in which HSE06 gave a value, most of them with a U, the electronic permittivity was typically 5% from the measured one (12 crystals, whose mean errors reached 10%), and the static one typically 7% (15, many measured at room temperature, whose mean errors reached 21%)."}, "notes": ["Perturbation theory here doesn't take r²SCAN with spin, so the electronic permittivity is HSE06's, on the same structure.", "The indices and the reflectance, at normal incidence, hold well below the gap and above the vibrations, and the polarisability is by Clausius and Mossotti's relation. A single permittivity is a mean over directions, and the single index and the reflectance follow from the mean electronic permittivity. The principal indices are listed lowest first, and the birefringence is their spread.", "Tensors have x along a and y in the plane of a and b, and a Born tensor is that of the atom at its site's listed position, with a row for each direction of the field. An element's sites are numbered in the structure's order.", "The listed frequencies are harmonic, at Γ and transverse, with each degenerate set given once. Stability away from Γ wasn't calculated.", "The static permittivity is for a cell that keeps its shape, so it leaves out any part from a piezoelectric strain.", "The remaining notes are on the crystal's structure and ground state.", "In our tests on five chlorides and bromides, the gap in r²SCAN with a U was up to 1.5 eV too narrow. We have tested no fluoride, whose gap may be several eV too narrow.", "r²SCAN+U can choose the wrong magnetic order, or give one to a crystal that really has none."], "structure": {"cell": {"a": 5.07, "b": 5.622, "c": 14.093}, "sites": [["Ba", "4a", 0.2168, 0.1575, 0.1583], ["V", "4a", 0.198, 0.1459, 0.4141], ["F", "4a", -0.0076, 0.8701, 0.0046], ["F", "4a", 0.048, 0.8916, 0.4839], ["F", "4a", 0.0995, 0.6499, 0.1754], ["F", "4a", 0.1464, 0.0742, 0.8289], ["F", "4a", 0.1737, 0.5935, 0.8414]], "relaxed_in": "r²SCAN+U (U = 1 eV on V)", "starting_structure": "a guess, made by putting other elements into another crystal's structure, and relaxing or resizing it with learned potentials"}, "values": {"static_permittivity": 9.13, "electronic_permittivity": 2.4, "ionic_permittivity": 6.73, "refractive_index": 1.55, "principal_refractive_indices": [1.531, 1.554, 1.561], "birefringence": 0.03, "reflectance_below_the_gap": 0.046, "electronic_polarisability_Å3_per_formula_unit": 7.62, "static_permittivity_tensor": [[8.39, 0, 0], [0, 10.2, 0], [0, 0, 8.76]], "electronic_permittivity_tensor": [[2.34, 0, 0], [0, 2.42, 0], [0, 0, 2.44]], "born_charges_e": [{"site": "Ba", "mean": 2.72, "tensor": [[2.65, -0.04, 0.09], [-0.06, 2.74, 0], [-0.09, -0.02, 2.79]]}, {"site": "V", "mean": 3.23, "tensor": [[2.99, -0.14, -0.35], [0.08, 3.37, 0], [-0.18, -0.03, 3.34]]}, {"site": "F1", "mean": -1.18, "tensor": [[-1.29, -0.35, 0.63], [-0.35, -0.97, 0.27], [0.62, 0.25, -1.28]]}, {"site": "F2", "mean": -1.18, "tensor": [[-0.9, -0.32, 0.01], [-0.34, -1.35, 0.29], [-0.02, 0.3, -1.3]]}, {"site": "F3", "mean": -1.16, "tensor": [[-1.15, 0, -0.23], [0.01, -1.12, 0.02], [-0.24, -0.01, -1.21]]}, {"site": "F4", "mean": -1.22, "tensor": [[-1.15, 0.43, -0.21], [0.45, -1.28, 0.32], [-0.23, 0.3, -1.24]]}, {"site": "F5", "mean": -1.21, "tensor": [[-1.14, -0.34, -0.19], [-0.38, -1.4, -0.36], [-0.18, -0.33, -1.1]]}], "infrared_active_frequencies_cm-1": [50, 59, 67, 74, 80, 89, 92, 94, 97, 105, 109, 111, 117, 118, 119, 127, 134, 136, 152, 153, 156, 178, 179, 188, 201, 207, 214, 230, 239, 240, 243, 253, 256, 262, 271, 275, 282, 285, 296, 298, 307, 314, 344, 348, 355, 438, 446, 448, 480, 481, 481, 497, 519, 521, 542, 547, 566, 569, 580, 623], "permittivity_that_each_adds": [0.08, 0.02, 0.08, 0.23, 0.37, 0.67, 0.0, 0.41, 0.13, 0.85, 0.5, 0.61, 0.09, 0.0, 0.02, 0.37, 0.45, 0.02, 0.03, 0.01, 0.19, 0.03, 0.03, 0.01, 0.01, 0.08, 0.03, 0.03, 0.01, 0.0, 0.11, 0.0, 0.04, 0.03, 0.01, 0.06, 0.05, 0.02, 0.0, 0.03, 0.1, 0.01, 0.01, 0.01, 0.03, 0.0, 0.0, 0.0, 0.0, 0.08, 0.14, 0.1, 0.31, 0.09, 0.08, 0.01, 0.0, 0.03, 0.02, 0.0], "other_optical_frequencies_cm-1": [36, 48, 72, 97, 102, 114, 124, 162, 183, 207, 230, 239, 259, 273, 290, 346, 441, 467, 489, 541, 584], "highest_polar_longitudinal_frequency_cm-1": 635}, "ground_state": {"method": "r²SCAN+U", "program": "dft", "energy_above_hull_meV_per_atom": 0, "magnetic_order": "antiferromagnetic"}, "notes_on_the_results": {"notes": ["Of the 6.73 that the ions add to the mean permittivity, 0.85 comes from the vibration at 105 cm⁻¹ (kinetic energy 62% F and 30% Ba), 0.67 from that at 89 cm⁻¹ (54% Ba and 44% F) and 0.61 from that at 111 cm⁻¹ (68% F and 23% Ba). The lowest vibration that adds 0.1 or more is at 74 cm⁻¹ (74% Ba and 21% F), and adds 0.23. The polar vibrations' mean frequency, weighted by what each adds and taken over inverse squares, is 113 cm⁻¹. That leaves out those under 67 cm⁻¹, which together add only 0.10.", "The lowest optical vibration's kinetic energy is 45% Ba, 39% F and 16% V, and the highest one's 60% F and 40% V.", "For comparison, the crystal was relaxed again and calculated wholly in PBEsol, with a U of 2.4 eV on V. Its volume there is 0.3% larger. Its gap on the k-mesh is then 1.86 eV. That gives a mean electronic permittivity of 2.63 and a static one of 10.6, with the lowest vibration at 36 cm⁻¹. That relaxation, and any run in PBEsol with phonons or Berry phases, count in this record's times, but not in its values."]}, "run_times": {"this_property": ["r²SCAN+U finite-difference Γ-point phonons with their ground state (28 atoms, 40 k-points, spin-polarised): 80 min on 16 vCPUs (Intel Xeon).", "r²SCAN+U single point with Berry-phase polarisation, 43 runs (28 atoms, 60 k-points, spin-polarised): 38 s to 2.2 min each on 16 vCPUs, summing to 58 min.", "HSE06 single point (28 atoms, 12 k-points, spin-polarised): 19 min on 16 vCPUs (Intel Xeon).", "HSE06 DFPT permittivity and Born charges with their ground state (28 atoms, 12 k-points, further k-points of its own for the field's response, spin-polarised): 21 min on 32 vCPUs (Intel Xeon).", "PBEsol+U single point, 2 runs (28 atoms, 24 k-points, spin-polarised): 69 to 81 s each on 4 vCPUs (Intel Xeon).", "PBEsol+U single point (28 atoms, 100 k-points, spin-polarised): 54 s on 16 vCPUs (Intel Xeon).", "PBEsol+U search for the lowest filling of the orbitals (28 atoms, 9 k-points, spin-polarised, light settings): 6.7 min on 4 vCPUs (Intel Xeon).", "PBEsol+U relaxation (28 atoms, 24 k-points, spin-polarised, 6 steps): 28 s on 16 vCPUs (AMD EPYC).", "PBEsol+U single point with band energies, 2 runs (28 atoms, 100 k-points, spin-polarised): 80 s (bands at 21 k-points) and 1.7 min (bands at 53 k-points) on 16 vCPUs (Intel Xeon).", "PBEsol+U DFPT Γ-point phonons, permittivity and Born charges with their ground state (28 atoms, 40 k-points, 160-point k-mesh for the field's response in a reduced basis, spin-polarised): 1.7 h on 16 vCPUs (Intel Xeon).", "Together these used 83 vCPU-hours."]}}